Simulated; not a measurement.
{"fragment": "CH2", "formula": "CH2", "covered_by": "CH3*, 6 in the cell, or 6.0 a nm²", "face": "Rh(111)", "about": "Part of a network of reactions for the thermal atomic layer deposition of Rh on itself. The slab was cut from the crystal at rev-vdW-DF2's lattice (a = 3.811 Å), and is 6.6 Å thick, with its lowest 50% of atoms held. In rev-vdW-DF2's tests of this slab with Cl, CO and an adatom, a finer k-mesh than the energies' moved an energy of adsorption by up to 0.01 eV (0.6%), a wider cell (where the site was the same) by 0.04 eV (2.1%), and more held layers by 0.06 eV (3.0%), where the percentages are of those energies' mean size. The clean slab has no moment in rev-vdW-DF2, but r²SCAN+rVV10 has a magnetic state that is 3 meV an atom lower, which isn't used.", "method": "Plane-wave PAW DFT in our DFT code. rev-vdW-DF2 made the structures and vibrations, from starts that learned potentials proposed, and r²SCAN+rVV10, optB88-vdW and RPBE are single points on those structures. optB88-vdW is close kin to rev-vdW-DF2, so their agreement shows little. RPBE has no dispersion, so it binds large fragments too weakly, to the slab and to each other. A star marks what is adsorbed. Energies are electronic, with no zero-point energy unless they say so. PET-MAD ran with D3 dispersion. The slab is Rh64, with its lowest 32 atoms held, in a cell of 1.01 nm² by 22.5 Å, with a dipole correction. Its k-mesh is 2×2 shifted for structures and 3×3 shifted for energies, which are extrapolated from a Gaussian smearing of 0.2 eV. Each energy had a search for lower electronic states. rev-vdW-DF2's also tested for a magnet, and the other methods have spin only where it found one. In a bond or a structure the slab's atoms are marked (s) and the layer's (l), and z is from the slab's highest atom under the layer alone. Atoms count as bonded within 1.22 times the sum of their covalent radii plus 0.1 Å, and hollows of different stacking aren't told apart. Wavenumbers are with the slab held still, so by the reduced mass the stretch of a bond to one of its atoms is too low, by up to about half where that atom is much the lighter. The layer is held still too, so the stretch of a heavy atom's bond to one of its light atoms can be several times too low. The layer's copies are spectators, and whatever the equation names is added to them. Every structure has that same count, which stay whole on the slab but are arranged anew, and its energy is taken against the layer alone, as its own search arranged it, which needn't be the lowest way. What is added can squeeze the spectators into the rest of a small cell, which can cost more than on a wide face at this coverage. Only a metal atom that is added, bare or in a complex, may bond to spectators, and not if one of its ligands is their like. Any other bond to one counts as another species, and so as another step. Whether such a layer would form, or last at a process's temperature, isn't tested here.", "the_layer_alone_in_rev-vdW-DF2": {"copies_by_their_bonds": {"C to 1 Rh": 3, "C to 3 Rh": 3}}, "known_errors": ["Against 9 binding energies of H, O and small molecules on Ru, Rh and Ir, derived from measurements, the mean absolute error was 0.33 eV (29% of the mean size) in rev-vdW-DF2, 0.49 (43%) in r²SCAN+rVV10, 0.33 (29%) in optB88-vdW and 0.29 (25%) in RPBE. In rev-vdW-DF2, all of them were too strong. RPBE's error is mostly that of NH₃ and two alkanes, which it binds too weakly or not at all. In rev-vdW-DF2, 7 differences between them of over 0.2 eV (0.61 on average) were 25% off, and 100% had the right sign. So rev-vdW-DF2 missed our pass mark (0.2 eV and 25%, with differences under 50% off and 85% right in sign). Trends between faces are barely tested. No measured case had a halogen, a precursor or a large ligand, or was on Mo or a compound.", "That check is of clean faces. Among spectators only two values were checked, water's binding among O on Ru and CO's barrier to burning among O on Rh (with 0.44 of a layer, against the measured 0.5), and the mean absolute error was 0.18 eV (20% of the mean size) in rev-vdW-DF2, 0.33 (37%) in r²SCAN+rVV10, 0.18 (21%) in optB88-vdW and 0.27 (30%) in RPBE. These are too few for a pass.", "A lower arrangement may exist. A fragment that is no step's reactant has seldom had such a start.", "Of 161 random states and tops on covered faces, a search twice as long from another seed found one lower by over 0.1 eV for 29 (18%), by 1.12 eV at most, and only a higher one for 25. It found one for 1 of the 2 that had none.", "In 14 random cases with no spin in the narrower cells, VASP's r²SCAN+rVV10 gave the saddles' heights over their two ends within 0.008 eV of this program's on average (1.0% of their mean size), and 0.04 eV at worst."], "search": "The learned potential PET-MAD relaxed 72 starts, and then 32 changes to the lowest. Some were set aside, as a spectator broke up (21 starts). Another learned potential relaxed the lowest again. DFT relaxed 5 of the proposed structures.", "reaction": "CH4(g) → CH2* + H2(g)", "its_energy_eV": {"covered": {"rev-vdW-DF2": 0.83, "r²SCAN+rVV10": 0.85, "optB88-vdW": 0.82, "RPBE": 1.38, "range": "0.56 eV, 58% of their mean size (0.03 eV without RPBE)", "signs": "agree"}, "clean": {"rev-vdW-DF2": 0.66, "r²SCAN+rVV10": 0.62, "optB88-vdW": 0.75, "RPBE": 1.19}}, "rise_from_the_clean_face_eV": {"rev-vdW-DF2": 0.17, "r²SCAN+rVV10": 0.23, "optB88-vdW": 0.06, "RPBE": 0.19, "range": "0.17 eV, 105% of their mean size (0.17 eV without RPBE)", "signs": "agree"}, "in_rev-vdW-DF2": {"bonded": "C to 3 Rh; H to 1 Rh", "bonded_on_the_clean_face": "C to 3 Rh; H to 1 Rh", "bonds_to_the_slab_Å": {"C1–Rh(s)": [2.0, 2.03, 2.16], "H3–Rh(s)": [1.81]}, "own_bonds_Å": {"C1–H2": 1.11, "C1–H3": 1.21}, "bader_charge_e": -0.29, "bader_charges_e": {"C1": -0.36, "H2": 0.07, "H3": 0.0}, "work_function_eV": {"the_layer_alone": 4.39, "with_it": 4.45}, "wavenumbers_cm-1": "248 380 426 516 606 717 1473 1972 2923", "to_the_nearest_spectators_Å": ["C1–H(l) 2.80", "H3–H(l) 2.83", "H2–H(l) 2.95"], "structure_Å": "C1 0.00 0.00 1.26; H2 0.47 0.18 2.24; H3 -1.02 -0.53 1.63; Rh(s) -1.43 -0.88 -0.10; Rh(s) 1.26 -0.87 -0.08; Rh(s) -0.10 1.51 -0.05; H(l) 0.84 -2.43 2.37; H(l) -3.22 1.21 1.96; H(l) 3.41 0.01 2.45"}, "run_times": ["a search for a fragment's layers with the learned potential PET-MAD (120 atoms): 3,478 s on 16 vCPUs (AMD EPYC).", "anneals by molecular dynamics, and relaxations with a learned potential, and not DFT (88 atoms): 118 s on one shared H100.", "relaxations with a learned potential, and not DFT, 2 runs (88 to 91 atoms): 1 to 4 s each on one shared H100.", "rev-vdW-DF2 relaxation of a slab in our DFT code, 10 runs (88 to 91 atoms): 44 to 323 s each on 16 vCPUs (AMD EPYC, Intel Xeon).", "rev-vdW-DF2 single point on a slab in our DFT code, with a search for lower electronic states, 3 runs (88 to 91 atoms): 54 to 422 s each on 16 vCPUs (AMD EPYC, Intel Xeon).", "a search for a fragment's poses with the learned potential PET-MAD (67 atoms): 74 s on 16 vCPUs (AMD EPYC).", "a search for a fragment's poses among spectators with the learned potential PET-MAD (91 atoms): 689 s on 16 vCPUs (Intel Xeon).", "r²SCAN+rVV10 single point on a slab in our DFT code, with a search for lower electronic states, 2 runs (88 to 91 atoms): 137 to 144 s each on 16 vCPUs (AMD EPYC).", "optB88-vdW single point on a slab in our DFT code, with a search for lower electronic states, 2 runs (88 to 91 atoms): 41 to 76 s each on 16 vCPUs (AMD EPYC, Intel Xeon).", "RPBE single point on a slab in our DFT code, with a search for lower electronic states, 2 runs (88 to 91 atoms): 28 to 51 s each on 16 vCPUs (AMD EPYC, Intel Xeon).", "rev-vdW-DF2 force constants of an adsorbate by finite differences in our DFT code (91 atoms): 213 s on 16 vCPUs (AMD EPYC)."]}